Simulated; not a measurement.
{"formula": "YbCd", "space_group": "Pm-3m", "property": "thermal expansion", "method": {"name": "the quasi-harmonic approximation to first order (Grüneisen's relation), by finite displacements in r²SCAN", "program": "The DFT code for the forces and stresses, with our own scripts for the phonons and their sums", "known_error": "In our test of r²SCAN on 24 metals, mostly elements, the mean coefficient near 300 K was typically 10% from the measured one, and nine in ten were within 27%."}, "notes": ["The phonons are frozen waves at 5 special wavevectors, in supercells of up to 8 atoms, with the crystal pulled and pushed by up to 0.8%.", "The modes and the stiffness are kept as at 0 K, so above 300 K a real crystal's coefficient usually rises further than these do.", "The full quasi-harmonic approximation, which lets the crystal soften as it swells, is no surer than the first order. Here the full approximation takes each frequency as a straight line in the strain. In our test on seven cubic crystals, a fifth to a third of its rise over the first-order value came from that simplification.", "In our test, a finer set of wavevectors typically moved the Grüneisen parameter of a group of modes by under 0.1, but by up to 0.4, and its mean frequency by up to 6%.", "The listed modes are at the volume of 0 K, and their Grüneisen parameters are for pressure from all sides. A single mode's is less sure than a group's, above all at a low frequency.", "Left out are defects, melting and other changes of phase, and any anharmonicity beyond the modes' shift with strain.", "A mean coefficient is over the directions, and at one temperature unless a range is named. The bulk moduli are Reuss's bound. Those at 0 and 300 K are the static lattice's at those temperatures' volumes, so they have only the softening that comes from swelling. The modes are grouped by frequency, and their Grüneisen parameters are weighted by heat capacity. Those, the thermal pressures and any compliances are at the volume of 0 K with zero-point motion, and the mean coefficient is the thermal pressure over three times the modulus there.", "Wavevectors q are in the reciprocal axes of the conventional cell.", "The values leave out spin–orbit coupling.", "The remaining notes are on the crystal's structure and ground state.", "r²SCAN binds trivalent Yb too weakly, by about 0.6 eV for each Yb atom beyond its usual error, and divalent YbCl₂ by 0.4, in our tests against measurement. It also puts Yb's filled 4f levels too high, which narrows the gap of a compound of divalent Yb or closes it."], "caution": "Some of these results are doubtful; see the notes after them.", "values": {"mean_linear_expansion_at_300_K_1e-6_per_K": 17.0, "mean_linear_expansion_by_temperature_1e-6_per_K": {"100 K": 15.1, "200 K": 16.6, "300 K": 17.0, "400 K": 17.2, "500 K": 17.3, "700 K": 17.5, "1000 K": 17.7, "1300 K": null}, "mean_linear_expansion_from_300_to_1000_K_1e-6_per_K": 17.4, "fully_quasi_harmonic_expansion_at_300_K_1e-6_per_K": 18.6, "electrons_part_of_expansion_1e-6_per_K": 0.2, "mean_gruneisen_parameter_at_300_K": 1.36, "mean_frequency_by_third_of_the_modes_cm-1": {"lowest": 48, "middle": 80, "highest": 102}, "gruneisen_parameter_by_third_of_the_modes": {"lowest": 0.9, "middle": 1.5, "highest": 1.8}, "part_of_mean_expansion_by_third_of_the_modes_1e-6_per_K": {"lowest": 3.6, "middle": 6.2, "highest": 7.0}, "thermal_pressure_at_300_K_MPa_per_K": 2.2, "zero_point_swelling_percent_of_volume": 0.31, "volume_at_300_K_Å3_per_atom": 26.63, "density_at_300_K_g_per_cm3": 8.9, "static_bulk_modulus_GPa": 44, "bulk_modulus_at_0_K_GPa": 43, "bulk_modulus_at_300_K_GPa": 41, "heat_capacity_at_constant_pressure_at_300_K_J_per_K_mol_atoms": 26.2, "specific_heat_at_300_K_J_per_g_K": 0.183, "electrons_part_of_heat_capacity_J_per_K_mol_atoms": 1.0, "calculated_wavevectors": [{"at": "q = (1/4, 0, 0)", "percent_of_zone": 12.5, "modes_as_cm-1_and_gruneisen_parameter": [[44, 1.4], [44, 1.4], [53, 1.6], [100, 1.7], [100, 1.7], [102, 1.6]]}, {"at": "q = (1/4, 1/4, 0)", "percent_of_zone": 25.0, "modes_as_cm-1_and_gruneisen_parameter": [[31, -0.1], [54, 1.4], [80, 1.4], [85, 1.8], [95, 1.6], [110, 1.8]]}, {"at": "q = (1/2, 1/4, 0)", "percent_of_zone": 25.0, "modes_as_cm-1_and_gruneisen_parameter": [[45, 0.7], [59, 0.9], [66, 1.5], [87, 1.6], [100, 1.8], [105, 1.8]]}, {"at": "q = (1/2, 1/4, 1/4)", "percent_of_zone": 25.0, "modes_as_cm-1_and_gruneisen_parameter": [[42, 0.5], [61, 0.9], [82, 1.5], [85, 1.7], [97, 1.8], [104, 1.8]]}, {"at": "q = (1/2, 1/2, 1/4)", "percent_of_zone": 12.5, "modes_as_cm-1_and_gruneisen_parameter": [[54, 1.0], [54, 1.0], [78, 1.4], [85, 1.7], [101, 1.8], [101, 1.8]]}]}, "structure": {"cell": {"a": 3.743}, "sites": [["Yb", "1a", 0, 0, 0], ["Cd", "1b", 0.5, 0.5, 0.5]], "relaxed_in": "r²SCAN", "starting_structure": "a calculated one from the Materials Project"}, "ground_state": {"method": "r²SCAN", "program": "dft", "energy_above_hull_meV_per_atom": 0, "magnetic_order": "none"}, "notes_on_the_results": {"notes": ["The wavevectors were chosen by the learned potential PET-OMat, which gives 14.8 × 10⁻⁶/K for the mean coefficient at 300 K, on a structure that the potential relaxed and DFT didn't. In our tests such a set typically missed a denser one's mean coefficient by 1%, and one time in ten by 4%.", "By 1300 K its mean length has changed by over 1.7%, beyond which this first-order theory isn't trusted. At face value, and if the crystal stays solid, its mean coefficient is 18.0 × 10⁻⁶/K at 1300 K, which isn't counted as a result.", "Modes with a negative Grüneisen parameter cancel under 1% of what the rest adds to the mean coefficient.", "In DFT the crystal has no imaginary mode at the wavevectors that were calculated for these numbers, near the volume that zero-point motion gives it. The electrons are smeared by 0.25 eV, which can hide an instability that comes from states near the Fermi level. The crystal is stable throughout the zone in the learned potential PET-OMat, on a structure that the potential relaxed and DFT didn't.", "Yb keeps one valence at every temperature here, though in some real metals that changes, and the volume with it.", "A separate calculation of its harmonic spectrum, by frozen waves, found no imaginary mode at its own wavevectors.", "The remaining notes are on the crystal's structure and ground state.", "Spin–orbit coupling takes the ground state's density of states at the Fermi level from 1.05 to 2.10 per eV per atom. So large a change may come from a sharp peak, and is then unreliable."]}, "run_times": {"this_property": ["The learned potential PET-OMat, relaxation, and quasi-harmonic phonons in supercells (2-atom unit cell): 23 s on 4 vCPUs (AMD EPYC).", "r²SCAN single point, 16 runs: from 13 s (2 atoms, 4,394 k-points) to 86 s (8 atoms, 160 k-points) on 4 vCPUs (Intel Xeon), summing to 14 min.", "Together these used 58 vCPU-minutes."]}}